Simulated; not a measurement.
{"subject": "Diffusion of one Mo adatom on Nb(100)", "series": ["Adatoms on Nb(100), in which the adatom changes", "Mo adatoms on metals' bcc (100) faces, in which the substrate's metal changes"], "substrate": "The cell has Nb₉₆ and one adatom, in 13.17 × 13.17 Å at 90°, and is 23.7 Å high. It was cut from the bcc crystal (a = 3.294 Å in r²SCAN+rVV10), and its lowest 32 atoms are held. The clean slab was relaxed in each semilocal method, also from one random shake, which found nothing lower by over 0.02 eV. No other reconstruction was tried, whatever the real face does.", "method": {"r²SCAN+rVV10": "Plane-wave PAW in the DFT code, with a cutoff of 450 eV (the middle of a smooth one), 3 × 3 k-points centred on Γ, Gaussian smearing of 0.15 eV extrapolated to zero, and a dipole correction. Sites and saddles were run without spin, unless a test of each found a lower magnetic state. Each site and saddle is converged to 0.03 eV/Å on DFT's own forces, and each saddle's DFT curvature along its path is negative or nearly zero, unless a doubt says otherwise. Forces had an SCF tolerance of 1e-6 eV an atom, which is looser than the default. Each energy had the default, and the program's search for lower electronic states.", "PBEsol": "Converged in the same way at its own lattice constant (-0.7%), with a cutoff of 420 eV. r²SCAN+rVV10's points didn't give its barriers, so it had a search of its own, from those paths.", "RPBE": "Converged in the same way at its own lattice constant (+1.1%), with a cutoff of 420 eV. r²SCAN+rVV10's points didn't give its barriers, so it had a search of its own, from those paths.", "search": "The learned potential PET-MAD-S v1.6.0 and then PET-OMAD-S v1.0.0, corrected to this case's 17 r²SCAN+rVV10 points, proposed the structures. From 5 unlike places it found 2 sites and traced 2 paths between sites, and 2 exchanges with one surface atom, of which DFT followed the lowest if it came within about 0.6 eV of the hops. Every energy here is DFT's, but which sites a saddle joins, and the stability of each point in other directions, rest on that corrected potential. An exchange that DFT didn't follow can still end far below the adatom's lowest site.", "left_out": "The energies have no zero-point or thermal part, and no spin–orbit coupling. The cell is neutral, and the surface has no defects but those named."}, "known_errors": ["Against 87 measured barriers on flat faces, mostly of metals, r²SCAN+rVV10's median error is 26% (0.08 eV), more often too high than too low, which misses our mark of 20%. Between cases that share an adatom or a substrate and differ by over 0.1 eV, it has the right order in 169 of 186 pairs, with a mean error of 47% of the mean difference. The measurements have errors too, and those of different laboratories sometimes differ severalfold. On the 67 that all three have, the median errors are 25% in r²SCAN+rVV10, 26% in PBEsol and 19% in RPBE.", "Against 26 measured adsorption energies of metal atoms, nearly all on metals, r²SCAN+rVV10's median error is 26% (0.53 eV; always guessing the measured median gives 15%), and it binds too strongly in 21. That misses our mark of 10%.", "A harder search from other starts, begun on another potential, was made for 24 random cases of this sort. It changed none of 31 barriers by over 0.03 eV, and 2 more had a value in only one of the searches. Rearranged structures are only met by chance, and it met one over 0.1 eV below the usual search's lowest in 1 of those cases. In one its lowest site was 1.6 eV (20%) higher.", "In 15 random cases on flat metals, two more layers with a finer k-mesh and more vacuum changed barriers by a mean of 0.01 eV (2% of their mean size) and at most 0.03 eV, and adsorption energies by a mean of 0.04 eV (1% or less of their mean size) and at most 0.14 eV. In 1 case the larger cell gave no barrier. In one more the two cells' lowest sites were unlike structures, 2.8 eV apart.", "In 11 random cases on flat metals, a wider cell changed barriers by a mean of 0.01 eV (3% of their mean size) and at most 0.07 eV, and adsorption energies by a mean of 0.04 eV (1% of their mean size) and at most 0.11 eV. In one more the two cells' lowest sites were unlike structures, 1.1 eV apart."], "meanings": "An adsorption energy is from the clean slab and the free atom, and is negative where the atom binds. A barrier for hopping is the highest saddle on the lowest route that was found from the adatom's lowest site to a copy of it, less that site's energy. A structure counts as rearranged, and not as a site, if an atom of the slab has left its place, or if the adatom lies over 2 Å below where it would touch the slab from above (by covalent radii).", "doubts": ["Some of these results are doubtful; see the notes after them."], "energies_eV": {"barrier for hopping, in the easiest direction": {"r²SCAN+rVV10": 1.215, "PBEsol": 1.233, "RPBE": 1.234}, "adsorption energy": {"r²SCAN+rVV10": -5.749, "PBEsol": -6.966, "RPBE": -5.593}}, "agreement_between_methods": ["The barrier for hopping spans 0.019 eV among these 3 methods, or 2% of their mean size.", "The adsorption energy spans 1.373 eV among these 3 methods, or 22% of their mean size.", "They agree on the sign of each energy that more than one of them gives."], "rates_per_second": {"about": "At 25, 100, 250 and 400 °C, for crossing one copy of that saddle from the site that its barrier counts from, by transition-state theory with no tunnelling or recrossing. Every method takes r²SCAN+rVV10's prefactors, which treat the adatom alone, on a held slab, as a quantum harmonic oscillator. The prefactors haven't been checked against measurements, and an error of 0.1 eV in a barrier changes a rate 49-fold at 25 °C and 5.6-fold at 400 °C.", "hopping, in the easiest direction": {"prefactor": "5.1e12, 5.0e12, 4.9e12, 4.9e12 (from vibrations of 3.8, 3.8 and 6.3 THz at the site, and 4.1 and 4.6 THz across the saddle)", "r²SCAN+rVV10": "1.5e-8, 1.9e-4, 9.8e0, 3.9e3", "PBEsol": "7.3e-9, 1.1e-4, 6.5e0, 2.9e3", "RPBE": "7.0e-9, 1.1e-4, 6.4e0, 2.8e3", "fastest_over_slowest": "2.1, 1.8, 1.5, 1.4"}}, "routes_in_r²SCAN+rVV10": {"barrier for hopping, in the easiest direction": "Routes of this height span the whole plane. On the corrected potential one of them has 2 moves, of 1.7 and 1.7 Å, and advances by (-3.3, 0.0) Å."}, "sites_and_saddles_in_r²SCAN+rVV10": {"lowest site": {"place": "a fourfold hollow", "nearest_neighbours_A": "4 Nb at 2.54, 1 Nb at 3.04", "height_over_the_clean_slab's_outermost_atom_A": 1.49, "most_displaced_atom_of_the_slab": "Nb, by 0.23 Å", "adatom's_Bader_charge_e": -0.74, "adatom's_Hirshfeld_moment_muB": 0.0, "change_in_the_work_function_eV": 0.0, "atoms_around_the_adatom_A": "Mo 0.00 0.00 0.00; Nb 1.53 1.53 -1.32; Nb 1.53 -1.54 -1.32; Nb -1.54 1.53 -1.32; Nb -1.54 -1.54 -1.32; Nb 0.00 0.00 -3.04"}, "saddle of the hop": {"energy_over_the_lowest_site_eV": 1.215, "place": "0.7 Å from a fourfold hollow", "nearest_neighbours_A": "1 Nb at 2.41, 1 Nb at 2.42, 1 Nb at 2.78, 2 Nb at 2.84", "height_over_the_clean_slab's_outermost_atom_A": 1.16, "most_displaced_atom_of_the_slab": "Nb, by 0.44 Å", "adatom's_Bader_charge_e": -0.72, "adatom's_Hirshfeld_moment_muB": 0.0, "change_in_the_work_function_eV": 0.07, "adatom's_rough_share_of_the_motion_along_the_path": 0.69, "atoms_around_the_adatom_A": "Mo 0.00 0.00 0.00; Nb -2.04 0.88 -0.95; Nb 2.04 0.88 -0.96; Nb 0.00 -0.69 -2.69; Nb -1.55 -2.14 -1.05; Nb 1.55 -2.14 -1.05; Nb 0.00 2.47 -2.44"}, "other site 1": {"energy_over_the_lowest_site_eV": 1.129, "place": "a bridge", "nearest_neighbours_A": "2 Nb at 2.30", "height_over_the_clean_slab's_outermost_atom_A": 1.04, "most_displaced_atom_of_the_slab": "Nb, by 0.58 Å", "adatom's_Bader_charge_e": -0.65, "adatom's_Hirshfeld_moment_muB": 0.0, "change_in_the_work_function_eV": 0.17, "atoms_around_the_adatom_A": "Mo 0.00 0.00 0.00; Nb -2.17 0.00 -0.78; Nb 2.17 0.00 -0.78; Nb 0.00 -1.57 -2.35; Nb 0.00 1.57 -2.35; Nb 1.62 -3.13 -0.97; Nb 1.62 3.13 -0.97; Nb -1.62 3.13 -0.97; Nb -1.62 -3.13 -0.97"}}, "in_the_other_searches": {"PBEsol": {"lowest site": {"place": "a fourfold hollow", "nearest_neighbours_A": "4 Nb at 2.53, 1 Nb at 3.01", "size_of_the_adatom's_moment_muB": 0.0}, "saddle of the easiest hop": {"place": "0.4 Å from a bridge", "nearest_neighbours_A": "2 Nb at 2.32, 1 Nb at 2.72", "size_of_the_adatom's_moment_muB": 0.0}}, "RPBE": {"lowest site": {"place": "a fourfold hollow", "nearest_neighbours_A": "4 Nb at 2.57, 1 Nb at 3.07", "size_of_the_adatom's_moment_muB": 0.0}, "saddle of the easiest hop": {"place": "0.5 Å from a bridge", "nearest_neighbours_A": "2 Nb at 2.36, 1 Nb at 2.77", "size_of_the_adatom's_moment_muB": 0.0}}}, "clean_surface": {"work_function_eV": {"r²SCAN+rVV10": 3.64, "PBEsol": 3.66, "RPBE": 3.39}, "top_layer's_d_band_centre_from_the_Fermi_level_eV": {"r²SCAN+rVV10": {"Nb": 0.66}}}, "free_atom": {"moment_muB": {"r²SCAN+rVV10": 6.0, "PBEsol": 6.0, "RPBE": 6.0}}, "notes_on_the_results": {"doubts": ["At the saddle of the hop the curvature along the estimated path is +0.34 eV/Å² in RPBE, so it may be a shallow dip beside a slightly higher saddle."]}, "run_times": ["r²SCAN+rVV10 relaxation of a bulk metal in the DFT code (1 atoms): 10 s on 8 vCPUs (AMD EPYC).", "r²SCAN+rVV10 relaxation of a clean slab (96 atoms): 1,505 s on 16 vCPUs (AMD EPYC).", "search for sites and paths on the learned potential PET-MAD-S v1.6.0 (97 atoms): 354 s on 8 vCPUs (AMD EPYC).", "r²SCAN+rVV10 single points that steer the search in the DFT code, 3 runs (97 atoms): 909 to 1,626 s each on 16 vCPUs (AMD EPYC, Intel Xeon).", "search for sites and paths on the learned potential PET-OMAD-S v1.0.0, corrected to the DFT points so far, 9 runs (97 atoms): 79 to 517 s each on 8 vCPUs (AMD EPYC, Intel Xeon).", "r²SCAN+rVV10 points that settle a minimum, and its search for lower states, in the DFT code (97 atoms): 2,772 s on 16 vCPUs (AMD EPYC).", "r²SCAN+rVV10 points that settle a saddle, and its search for lower states, in the DFT code (97 atoms): 135 s on one H100.", "r²SCAN+rVV10 points that settle a minimum, and its search for lower states, in the DFT code (97 atoms): 158 s on one H100.", "r²SCAN+rVV10 single point of a clean slab, with the search for lower states, in the DFT code (96 atoms): 2,869 s on 16 vCPUs (Intel Xeon).", "r²SCAN+rVV10 states of a free atom in the DFT code (1 atoms): 25 s on 8 vCPUs (AMD EPYC).", "r²SCAN+rVV10 single points for the adatom's vibrations in the DFT code (97 atoms): 880 s on 16 vCPUs (Intel Xeon).", "r²SCAN+rVV10 single points for the adatom's vibrations in the DFT code (97 atoms): 33 s on one H100.", "PBEsol relaxation of a bulk metal in the DFT code (1 atoms): 8 s on 8 vCPUs (AMD EPYC).", "PBEsol relaxation of a clean slab, 2 runs (96 atoms): 76 to 498 s each on 16 vCPUs (Intel Xeon).", "PBEsol single point of a clean slab, with the search for lower states, in the DFT code (96 atoms): 527 s on 16 vCPUs (Intel Xeon).", "PBEsol states of a free atom in the DFT code (1 atoms): 10 s on 8 vCPUs (AMD EPYC).", "PBEsol points that settle a minimum, and its search for lower states, in the DFT code (97 atoms): 593 s on 16 vCPUs (AMD EPYC).", "PBEsol points that settle a saddle, and its search for lower states, in the DFT code, 3 runs (97 atoms): 46 to 73 s each on one H100.", "PBEsol single points that steer the search in the DFT code (97 atoms): 14 s on one H100.", "RPBE relaxation of a bulk metal in the DFT code (1 atoms): 8 s on 8 vCPUs (AMD EPYC).", "RPBE relaxation of a clean slab, 2 runs (96 atoms): 34 to 669 s each on 16 vCPUs (AMD EPYC).", "RPBE single point of a clean slab, with the search for lower states, in the DFT code (96 atoms): 440 s on 16 vCPUs (AMD EPYC).", "RPBE states of a free atom in the DFT code (1 atoms): 9 s on 8 vCPUs (AMD EPYC).", "RPBE points that settle a minimum, and its search for lower states, in the DFT code (97 atoms): 432 s on 16 vCPUs (AMD EPYC).", "RPBE points that settle a saddle, and its search for lower states, in the DFT code, 2 runs (97 atoms): 33 to 95 s each on one H100.", "RPBE single points that steer the search in the DFT code (97 atoms): 19 s on one H100.", "RPBE points that settle a minimum, and its search for lower states, in the DFT code (97 atoms): 42 s on one H100."]}